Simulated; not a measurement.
{"formula": "Hf2O(AsO4)2", "space_group": "C2/m", "property": "large polarons", "method": {"name": "r²SCAN, by Fröhlich's model and Feynman's solution of it, from the band masses, the Born charges and the vibrations at Γ", "program": "dft", "known_error": "In our tests on six simple semiconductors and halides, the electrons' coupling lay within 20% of the value that follows from measurements in five (listed by Devreese, arXiv:cond-mat/0004497) and was half of it in CuCl (whose measured phonon we took from memory), and holes, edges of d or f bands and compounds of Pb, Bi or Po weren't tested."}, "notes": ["Spin–orbit coupling is left out. Where an edge is made of the levels of Hf or As, other than s levels, it can change that carrier's mass severalfold, and the other values change with the mass.", "Masses are in electron masses, at the polar phonons' energy from each band edge, and α is the Fröhlich coupling. The model leaves out short-range forces, which can trap a carrier whatever its α.", "Here k is in the reciprocal vectors of the cell that is given.", "The remaining notes are on the crystal's structure and ground state.", "The gap in r²SCAN is typically 20 to 30% too narrow, by our tests."], "values": {"electron_frohlich_coupling": 2.27, "electron_polaron_binding_meV": 161, "electron_polaron_mass_m_e": 1.0, "hole_frohlich_coupling": 6.22, "hole_polaron_binding_meV": null, "hole_polaron_mass_m_e": null, "mean_longitudinal_polar_phonon_meV": 69}, "structure": {"cell": {"a": 13.953, "b": 6.828, "c": 10.357, "beta": 132.37}, "sites": [["Hf", "4i", 0.0448, 0, 0.3603], ["Hf", "4i", 0.1496, 0, 0.0937], ["As", "4i", 0.2513, 0, 0.8386], ["As", "4i", 0.3736, 0, 0.5437], ["O", "4i", 0.0421, 0, 0.1569], ["O", "4i", 0.1113, 0, 0.6242], ["O", "4i", 0.168, 0, 0.9058], ["O", "4i", 0.2446, 0, 0.5271], ["O", "4i", 0.3222, 0, 0.3429], ["O", "8j", 0.0363, 0.2998, 0.3498], ["O", "8j", 0.1588, 0.3012, 0.0952]], "relaxed_in": "r²SCAN", "starting_structure": "a guess, made by putting other elements into another crystal's structure, and relaxing or resizing it with learned potentials"}, "ground_state": {"method": "r²SCAN", "program": "dft", "energy_above_hull_meV_per_atom": 0, "magnetic_order": "none"}, "notes_on_the_results": {"notes": ["ε∞ is 3.34 and ε₀ is 9.89, and 1/ε∞ − 1/ε₀, as a mean over directions, is 0.197. The longitudinal polar modes that screen most lie between 31 and 125 meV. One mean stands for them only roughly.", "Electrons, at Γ: the conductivity mass is 0.63, and α uses ⟨√m⟩² = 0.62. Summed over the polar modes, α is 2.27, and with a mean phonon of 69 meV the length √(ħ/2mω) is 9.5 Å. The polaron is bound by 161 meV, and its mass is 1.0.", "Holes, at a point near k = (0.67, 0, −0.5): the conductivity mass is 4.2, and α uses ⟨√m⟩² = 4.7. Summed over the polar modes, α is 6.22, and with a mean phonon of 69 meV the length √(ħ/2mω) is 3.4 Å. The polaron is bound by 482 meV, and its mass is 54. With the band's anisotropy, the coupling adds to the polaron's mass, to first order, as α = 8.04 would in a round band. By direction and band, the masses run from about 1.9 to 23 or more, so one mass stands for them only roughly. The polaron's binding and mass count as no value, since so strongly coupled a carrier may well trap itself and hop, which a large polaron's model doesn't describe.", "Each band within 0.12 eV of an edge is calculated out to 0.4 Å⁻¹ from it, and interpolated smoothly between the calculated directions. The conductivity mass is from the carriers' mean squared speed in those bands, by Boltzmann's weights. Their kT is set to two fifths of the phonons' energy, so that a parabolic band's current would be carried at that energy.", "For the coupling and the range of masses, a band is taken as a parabola in each direction, which understates α and the polaron's mass where it flattens further out. Where it doesn't reach the phonons' energy, the parabola is fitted where it comes nearest to that, and is rough. In the coupling, a split-off band counts by its Boltzmann factor at 300 K, or is left out if it's over 0.04 eV away and flat in some direction. A polaron's mass is the conductivity mass times the factor that Feynman's whole solution gives for the ellipsoid that best fits its band."]}, "run_times": {"this_property": ["r²SCAN DFPT Γ-point phonons, permittivity and Born charges with their ground state (26 atoms, 36 k-points, further k-points of its own for the field's response): 4.1 min on 16 vCPUs (Intel Xeon).", "r²SCAN single point with band energies, 2 runs (26 atoms, 36 k-points): 20 s (bands at 105 k-points) and 26 s (bands at 197 k-points) on 16 vCPUs.", "r²SCAN single point with band energies (26 atoms, 36 k-points, bands at 1 k-point): 25 s on 4 vCPUs (Intel Xeon).", "Together these used 79 vCPU-minutes."]}}